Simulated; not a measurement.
{"formula": "Sr2MnPdO6", "space_group": "R-3", "property": "Bader charges", "method": {"name": "r²SCAN+U (U = 1.7 eV on Mn), with Bader's analysis of the density", "program": "our DFT code", "known_error": "In our tests on over 100 crystals, our DFT code's and VASP's mean charges of an element differed by 0.01 e in the median, and by about 0.3 e at most, in perchlorates, where our DFT code's match a calculation with all the electrons."}, "notes": ["A Bader charge is not an oxidation state: in a salt it's usually smaller, and in an alloy it also counts how the atoms share the space.", "Our own script averages the atoms' charges, and gives any maximum of the density on a bond between two like atoms of a non-metal or metalloid to those atoms.", "The remaining notes are on the crystal's structure and ground state.", "In our tests on oxides, the gap in r²SCAN with a U missed measured ones by 0.5 eV on average, and was about as often too wide as too narrow.", "r²SCAN+U can choose the wrong magnetic order, or give one to a crystal that really has none."], "values": {"mean_charges_e": {"Sr": 1.62, "Mn": 1.99, "Pd": 1.5, "O": -1.12}, "mean_basin_volumes_Å3": {"Sr": 14.9, "Mn": 6.7, "Pd": 10.7, "O": 11.6}}, "structure": {"cell": {"a": 5.54, "c": 13.202}, "sites": [["Sr", "6c", 0, 0, 0.2501], ["Mn", "3a", 0, 0, 0], ["Pd", "3b", 0, 0, 0.5], ["O", "18f", 0.0092, 0.4493, 0.7482]], "relaxed_in": "r²SCAN+U (U = 1.7 eV on Mn)", "starting_structure": "a calculated one from the Alexandria database"}, "ground_state": {"method": "r²SCAN+U", "program": "our DFT code", "energy_above_hull_meV_per_atom": 64, "magnetic_order": "ferromagnetic"}, "run_times": {"this_property": ["Our DFT code, r²SCAN+U single point with Bader charges (10 atoms, 400 k-points, spin-polarised): 16 s on 16 vCPUs (AMD EPYC)."]}}